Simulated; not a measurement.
{"material": "amorphous In₆₁Ga₃₉ oxide", "nominal_atomic_percent": {"Ga": 15.6, "In": 24.4, "O": 60.0}, "how_its_cells_were_made": "The learned potential PET-MAD-S 1.6 cooled 6 melts of about 100 atoms (starting temperature 3300 to 3600 K) at 72 to 240 K/ps, with its pressure corrected to DFT's, to 45% of their starting temperature, and then to 300 K in a few ps. VASP, in r²SCAN+rVV10 without spin, then relaxed each glass's atoms and volume at 0 K. Springs kept the hot anions from pairing. So fast a quench leaves more disorder than a real glass has, and the composition may really crystallise or unmix.", "cells": 6, "density": {"method": "The volume that VASP's r²SCAN+rVV10 gave after the learned potential's quench.", "known_error": "It was 4% from the measured density (root mean square) in 45 oxide glasses and dense films.", "g_per_cm3": 6.34}, "thermal_conductivity": {"method": "Calculated by the harmonic theory of Allen and Feldman, in r²SCAN+rVV10 without spin, by our plane-wave PAW DFT code. That relaxed each cell's atoms again at its volume, to 0.003 eV/Å, and found its force constants by perturbation theory, at 500 eV and Γ. They were interpolated to 4×4×4 wavevectors, with the long-ranged forces of the Born charges. A mode's diffusivity sums its couplings to the others by the heat flux, and we gave that sum's delta function a Gaussian's standard deviation of 0.99 to 1 meV, which is four spacings of the lower half of the modes. The modes have Bose–Einstein statistics, and the structure is frozen at every temperature. Anharmonicity, the long free paths of sound waves, any electrons' heat and a film's interfaces are left out.", "known_error": "It usually reads low, and it failed its check on films. For about 55 bulk oxide glasses at room temperature, it gave a median 0.8 of the measured value, and 0.65 to 1.1 for eight in ten. About a quarter of those were measured as diffusivities, which we multiplied by our own heat capacities. For 19 oxide and nitride films the median was 0.8 too, but that range was 0.5 to 1.6, and it predicted the changes between one laboratory's films no better than assuming none. In–Zn and In–Ga–Zn oxides read 0.45 to 0.75, and no oxide of Hf or Zr could be checked. Other temperatures are nearly unchecked, and the cold values can be much lower still, as Si₃N₄'s was at 100 K.", "numerical_tests": "In tests on three to fourteen oxide cells each, other k-points, a higher cutoff or HSE06 moved the value at 300 K by under 2%. Twice the atoms moved Al₂O₃'s by 2%, and SiO₂'s by −1 ± 8%. VASP's force constants, with our own sum, agreed within 3% in two cells.", "at_300_k_w_per_m_k": 0.803, "its_standard_error_over_the_cells": 0.01, "by_cell_at_300_k_w_per_m_k": {"1": 0.801, "2": 0.821, "3": 0.806, "4": 0.813, "5": 0.829, "6": 0.745}, "thermal_diffusivity_at_300_k_mm2_per_s": 0.317, "by_temperature_w_per_m_k": {"100 K": 0.453, "150 K": 0.594, "200 K": 0.691, "250 K": 0.757, "300 K": 0.803, "400 K": 0.858, "500 K": 0.888, "600 K": 0.905}}, "minimum_thermal_conductivity": {"method": "Cahill and Pohl's formula, for comparison, with the speeds of sound from Voigt's averages of VASP's r²SCAN+rVV10 elastic constants. For those a learned potential proposed how the ions follow a strain.", "known_error": "For about 75 oxides and nitrides, the value at 300 K was a median 1.0 times the measured one, and 0.7 to 1.6 for eight in ten. Such cells' Young's moduli average about a fifth under the measured ones, so the speeds are probably a tenth low.", "longitudinal_and_transverse_speeds_km_per_s": [5.25, 2.64], "at_300_k_w_per_m_k": 0.95, "at_high_temperature_w_per_m_k": 1.1}, "thermodynamics": {"method": "Our harmonic sums over the same r²SCAN+rVV10 modes of our DFT code, at constant volume.", "known_error": "They weren't checked against measurements. They leave out anharmonicity, expansion, the glass transition and the configurational entropy.", "heat_capacity_j_per_g_k": {"100 K": 0.177, "150 K": 0.258, "200 K": 0.32, "250 K": 0.366, "300 K": 0.399, "400 K": 0.441, "500 K": 0.464, "600 K": 0.478}, "vibrational_entropy_at_300_k_j_per_k_and_mole_of_atoms": 21.3, "zero_point_energy_mev_per_atom": 64.1}, "vibrations": {"method": "Our sums over the same harmonic r²SCAN+rVV10 modes and Allen–Feldman diffusivities of our DFT code, with the cells pooled. A participation ratio is 1 where all atoms share a mode's energy equally.", "known_error": "They weren't checked against measurements. In four cells of various glasses, VASP's wavenumbers agreed within about 5 cm⁻¹ (root mean square). So small a cell describes the lowest band poorly, and overstates a localised mode's participation ratio.", "columns": ["per cent of the modes", "their mean diffusivity in mm²/s", "per cent of the conductivity at 300 K", "their mean participation ratio at Γ", "per cent of the infrared intensity at Γ, by the Born charges of every cell"], "by_wavenumber_per_cm": {"0 to 50": [1.8, 0.84, 6.1, 0.18, 0.4], "50 to 100": [8.8, 0.486, 17.2, 0.27, 1.5], "100 to 150": [11.6, 0.42, 19.2, 0.33, 2.2], "150 to 200": [9.9, 0.38, 14.4, 0.38, 4.5], "200 to 250": [8.9, 0.301, 9.9, 0.38, 6.0], "250 to 300": [7.7, 0.231, 6.2, 0.37, 8.1], "300 to 350": [6.7, 0.211, 4.7, 0.31, 9.1], "350 to 400": [5.9, 0.223, 4.1, 0.26, 11.0], "400 to 450": [5.8, 0.233, 3.9, 0.24, 14.0], "450 to 500": [6.2, 0.252, 4.2, 0.25, 13.4], "500 to 550": [6.1, 0.242, 3.7, 0.27, 10.0], "550 to 600": [5.9, 0.22, 2.9, 0.23, 7.3], "600 to 650": [5.3, 0.176, 1.9, 0.18, 4.7], "650 to 700": [4.5, 0.128, 1.1, 0.14, 3.7], "700 to 750": [3.3, 0.079, 0.4, 0.08, 3.0], "750 to 800": [1.4, 0.039, 0.1, 0.04, 1.0], "800 to 850": [0.3, 0.011, 0.0, 0.02, 0.3], "850 to 900": [0.1, 0.001, 0.0, 0.02, 0.0]}}, "dielectric_response": {"method": "Perturbation theory in r²SCAN+rVV10 by our DFT code, on a shifted 2×2×2 mesh, with the ions' part from the harmonic modes at Γ. One soft mode can dominate that part in a cell, so these are medians over every cell.", "known_error": "These weren't themselves checked against measurements. In 356 oxide cells both constants were a median 2% above those of a method in VASP, whose static constant erred by about 25% against measured oxides. That one was 1.6 to 1.8 times too high for five of nine films with much La or Zr, and only 0.4 to 0.6 of the four highest measured constants, those of Nb₂O₅, SrTa₂O₆, LaLuO₃ and a bismuth borate.", "electronic_dielectric_constant": 4.2, "static_dielectric_constant": 16.0, "mean_born_charges_e": {"Ga": 2.98, "In": 3.26, "O": -2.1}}, "notes_on_the_results": {"remarks": ["1 of the 6 melts showed Bragg peaks at first, and ended amorphous only when cooled again, faster."]}, "run_times": ["r²SCAN+rVV10 relaxation, perturbation theory with a field and Allen–Feldman sums in our DFT code, 6 runs (100 atoms): 412 to 912 s each on 16 vCPUs (AMD EPYC)."]}